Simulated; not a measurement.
{"formula": "SnO2", "space_group": "P4_2/mnm", "property": "the band gap as a Kohn–Sham gap plus an explicit derivative discontinuity", "method": {"name": "the GLLB-SC potential, starting from the crystal as relaxed in r²SCAN", "program": "GPAW 26.7.0", "run_in": "GLLB-SC", "in_general": "Kuisma and colleagues' potential (2010) models exact exchange, and jumps when an electron is added. It runs self-consistently on the ground state's structure, in any antiferromagnetic order, without spin–orbit coupling. Against measured gaps (Tran and Blaha's list, 2017), at measured cells, ours err by 0.35 eV without bias for 29 common s–p semiconductors. They average 0.8 eV too high for 19 wide-gap insulators, and 0.9 too low for four copper(I) compounds. GPAW gives the levels and the discontinuity, and our own scripts find the band edges. Any check in JDFTx uses pseudopotentials from an atomic solver of our own, since it can't read GPAW's files."}, "structure": {"cell": {"a": 4.76, "c": 3.201}, "sites": [["Sn", "2a", 0, 0, 0], ["O", "4f", 0.3059, 0.3059, 0]], "relaxed_in": "r²SCAN", "starting_structure": "a measured one from the Crystallography Open Database"}, "values": {"band_gap_in_GLLB-SC_in_eV": 3.17, "excess_of_the_least_direct_gap_over_the_band_gap_in_GLLB-SC_in_eV": 0}, "notes_on_the_results": {"notes": ["Band gap in GLLB-SC, by GPAW, on the structure that r²SCAN gave: 3.17 eV, direct, at Γ.", "The Kohn–Sham levels lie 2.32 eV apart, and the derivative discontinuity raises the empty ones by 0.85 eV.", "Band gap in r²SCAN itself, by our DFT code in the ground state: 1.77 eV, direct, at Γ."]}, "run_times": {"this_calculation": ["GPAW, GLLB-SC ground state and band-edge search (6 atoms, 175 k-points): 32 s on 16 vCPUs (AMD EPYC)."]}}